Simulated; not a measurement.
{"material": "amorphous BeMgO₂ on GaN", "family": "amorphous insulators on GaN and silicon carbide", "design": {"channel": "GaN", "host": "Be", "guest": "Mg", "share": 0.5, "nitrogen": 0}, "what": "one periodic stack of amorphous BeMgO₂ and GaN(0001), with two interfaces", "formula": "Be37Ga120Mg37H18N120O83", "method": "Quenched from the melt with the learned potential PET-MAD, and partly relaxed in r²SCAN with the channel's inner planes held. The barriers use this stack's line-up, HSE06 edges for the channel, and dielectric-dependent PBE0 edges for the vibrating glass. The channel is two mirrored halves, whose backs are capped with hydrogen and face each other across a gap.", "check_against_measurements": {"summary": "Barriers for holes were compared with 18 photoemission values from three groups, mostly of simple oxides on GaN. A change of insulator within one group's values was 0.63 eV off, against 1.03 eV for predicting no change, but among the metal oxides alone it was hardly better than predicting no change. Barriers for electrons failed the same check (1.6 eV off, no better than no change), and oxynitrides, the interface's own dipole and the other properties are unchecked.", "properties": {"barrier for holes": {"bar": "missed, with an error in a change of 0.63 eV, where 0.5 was allowed and predicting no change gives 1.03", "least_change_taken_as_resolved": "0.65 eV"}}, "failed": {"barrier for electrons": "an error in a change of 1.63 eV, against a bar of 0.50 and 1.60 for predicting no change"}}, "known_limit": "Against 12 measured cases on GaN and SiC, ten of this method's conduction edges were within about 0.8 eV, as often high as low. MgO's was about 3 eV too low, and that of an oxide of Al and Ti 1.5 eV too high. So a change in the barrier for electrons between insulators was no better than predicting none.", "caveats": ["By our own rule, a cell is partly crystallised if its cations' strongest Bragg peak is over half a perfect crystal's. Glassy ones have 0.15 to 0.4 of it, and some lie between.", "The hybrid's gaps of these glasses can miss those of real films by about 2 eV either way. Silica's is 9.9 eV against a measured 8.9 (Afanas'ev and Stesmans, 2000), and MgO's barriers on GaN are 2.3 eV for holes and 0.1 for electrons, against a measured 1.2 and 2.8 (Supardan and colleagues, 2019)."], "against_photoemission": "This very pair wasn't compared. In the check's MgO on GaN, the insulator's conduction edge over the channel's valence edge is 2.91 eV below one group's measured value, and the barrier for holes is 1.12 eV above one group's measured value. This design may miss by another amount.", "quench_ps": 13.8, "partly_crystallised": false, "strongest_bragg_peak_of_the_cations": 0.222, "barriers_ev": {"electrons": 2.459, "holes": 1.306}, "r2scan_gap_at_one_k_point_ev": 1.899, "largest_force_left_ev_angstrom": 0.117, "structure_from_learned_potential": {"lattice_angstrom": [[9.567, 5.524, 0.0], [-9.567, 5.524, 0.0], [0.0, 0.0, 45.433]], "sites_fractional": [["Ga", 0.9989, 0.503, 0.6196], ["Ga", 0.1604, 0.8406, 0.6186], ["Ga", 0.9954, 0.0037, 0.6179], ["Ga", 0.1642, 0.3402, 0.6172], ["Ga", 0.3372, 0.6712, 0.6153], ["Ga", 0.3325, 0.168, 0.61], ["Ga", 0.4924, 0.4972, 0.6174], ["Ga", 0.6663, 0.8371, 0.6183], ["Ga", 0.4974, 0.0082, 0.6183], ["Ga", 0.668, 0.3376, 0.6169], ["Ga", 0.8305, 0.6672, 0.6158], ["Ga", 0.8226, 0.1638, 0.618], ["N", 0.1657, 0.6727, 0.6053], ["N", 0.3287, 0.9995, 0.6023], ["N", 0.1652, 0.1705, 0.6042], ["N", 0.3298, 0.5003, 0.6011], ["N", 0.5022, 0.8428, 0.604], ["N", 0.5011, 0.3347, 0.6029], ["N", 0.6605, 0.6662, 0.6043], ["N", 0.8304, 0.0026, 0.6029], ["N", 0.6624, 0.1705, 0.6025], ["N", 0.8341, 0.5012, 0.6026], ["N", 0.9944, 0.8374, 0.603], ["N", 0.9927, 0.3327, 0.6046], ["Ga", 0.1658, 0.667, 0.5612], ["Ga", 0.3331, 0.9979, 0.5594], ["Ga", 0.1645, 0.1671, 0.5598], ["Ga", 0.3329, 0.4997, 0.5595], ["Ga", 0.5011, 0.8351, 0.5607], ["Ga", 0.5023, 0.3353, 0.5594], ["Ga", 0.6658, 0.667, 0.5608], ["Ga", 0.8326, 0.0004, 0.5604], ["Ga", 0.6664, 0.167, 0.5602], ["Ga", 0.8341, 0.4998, 0.5602], ["Ga", 0.9995, 0.834, 0.5603], ["Ga", 0.9983, 0.3333, 0.5611], ["N", 0.0, 0.5, 0.5463], ["N", 0.1667, 0.8333, 0.5463], ["N", 0.0, 0.0, 0.5463], ["N", 0.1667, 0.3333, 0.5463], ["N", 0.3333, 0.6667, 0.5463], ["N", 0.3333, 0.1667, 0.5463], ["N", 0.5, 0.5, 0.5463], ["N", 0.6667, 0.8333, 0.5463], ["N", 0.5, 0.0, 0.5463], ["N", 0.6667, 0.3333, 0.5463], ["N", 0.8333, 0.6667, 0.5463], ["N", 0.8333, 0.1667, 0.5463], ["Ga", 0.0, 0.5, 0.5032], ["Ga", 0.1667, 0.8333, 0.5032], ["Ga", 0.0, 0.0, 0.5032], ["Ga", 0.1667, 0.3333, 0.5032], ["Ga", 0.3333, 0.6667, 0.5032], ["Ga", 0.3333, 0.1667, 0.5032], ["Ga", 0.5, 0.5, 0.5032], ["Ga", 0.6667, 0.8333, 0.5032], ["Ga", 0.5, 0.0, 0.5032], ["Ga", 0.6667, 0.3333, 0.5032], ["Ga", 0.8333, 0.6667, 0.5032], ["Ga", 0.8333, 0.1667, 0.5032], ["N", 0.1667, 0.6667, 0.4891], ["N", 0.3333, 1.0, 0.4891], ["N", 0.1667, 0.1667, 0.4891], ["N", 0.3333, 0.5, 0.4891], ["N", 0.5, 0.8333, 0.4891], ["N", 0.5, 0.3333, 0.4891], ["N", 0.6667, 0.6667, 0.4891], ["N", 0.8333, 1.0, 0.4891], ["N", 0.6667, 0.1667, 0.4891], ["N", 0.8333, 0.5, 0.4891], ["N", 0.0, 0.8333, 0.4891], ["N", 1.0, 0.3333, 0.4891], ["Ga", 0.1667, 0.6667, 0.4461], ["Ga", 0.3333, 1.0, 0.4461], ["Ga", 0.1667, 0.1667, 0.4461], ["Ga", 0.3333, 0.5, 0.4461], ["Ga", 0.5, 0.8333, 0.4461], ["Ga", 0.5, 0.3333, 0.4461], ["Ga", 0.6667, 0.6667, 0.4461], ["Ga", 0.8333, 1.0, 0.4461], ["Ga", 0.6667, 0.1667, 0.4461], ["Ga", 0.8333, 0.5, 0.4461], ["Ga", 0.0, 0.8333, 0.4461], ["Ga", 1.0, 0.3333, 0.4461], ["N", 0.0, 0.5, 0.432], ["N", 0.1667, 0.8333, 0.432], ["N", 0.0, 0.0, 0.432], ["N", 0.1667, 0.3333, 0.432], ["N", 0.3333, 0.6667, 0.432], ["N", 0.3333, 0.1667, 0.432], ["N", 0.5, 0.5, 0.432], ["N", 0.6667, 0.8333, 0.432], ["N", 0.5, 0.0, 0.432], ["N", 0.6667, 0.3333, 0.432], ["N", 0.8333, 0.6667, 0.432], ["N", 0.8333, 0.1667, 0.432], ["Ga", 0.0, 0.5, 0.3889], ["Ga", 0.1667, 0.8333, 0.3889], ["Ga", 0.0, 0.0, 0.3889], ["Ga", 0.1667, 0.3333, 0.3889], ["Ga", 0.3333, 0.6667, 0.3889], ["Ga", 0.3333, 0.1667, 0.3889], ["Ga", 0.5, 0.5, 0.3889], ["Ga", 0.6667, 0.8333, 0.3889], ["Ga", 0.5, 0.0, 0.3889], ["Ga", 0.6667, 0.3333, 0.3889], ["Ga", 0.8333, 0.6667, 0.3889], ["Ga", 0.8333, 0.1667, 0.3889], ["N", 0.1667, 0.6667, 0.3748], ["N", 0.3333, 1.0, 0.3748], ["N", 0.1667, 0.1667, 0.3748], ["N", 0.3333, 0.5, 0.3748], ["N", 0.5, 0.8333, 0.3748], ["N", 0.5, 0.3333, 0.3748], ["N", 0.6667, 0.6667, 0.3748], ["N", 0.8333, 1.0, 0.3748], ["N", 0.6667, 0.1667, 0.3748], ["N", 0.8333, 0.5, 0.3748], ["N", 0.0, 0.8333, 0.3748], ["N", 1.0, 0.3333, 0.3748], ["H", 0.3333, 1.0, 0.3524], ["H", 0.1667, 0.1667, 0.3524], ["H", 0.3333, 0.5, 0.3524], ["H", 0.5, 0.8333, 0.3524], ["H", 0.6667, 0.6667, 0.3524], ["H", 0.6667, 0.1667, 0.3524], ["H", 0.8333, 0.5, 0.3524], ["H", 0.0, 0.8333, 0.3524], ["H", 1.0, 0.3333, 0.3524], ["Ga", 0.0016, 0.4941, 0.0006], ["Ga", 0.1665, 0.8312, 0.0003], ["Ga", 0.0024, 0.9981, 0.0033], ["Ga", 0.17, 0.3263, 0.9994], ["Ga", 0.3378, 0.6633, 0.0003], ["Ga", 0.3339, 0.1626, 0.0017], ["Ga", 0.5056, 0.5018, 0.0017], ["Ga", 0.6716, 0.8318, 0.0012], ["Ga", 0.4993, 0.9987, 0.0013], ["Ga", 0.6715, 0.3312, 0.9993], ["Ga", 0.8333, 0.6649, 0.9989], ["Ga", 0.8335, 0.1591, 0.0008], ["N", 0.1694, 0.6634, 0.0138], ["N", 0.3328, 0.9963, 0.0151], ["N", 0.1702, 0.1647, 0.0156], ["N", 0.3337, 0.4952, 0.014], ["N", 0.503, 0.8323, 0.0139], ["N", 0.5034, 0.331, 0.0137], ["N", 0.6707, 0.6666, 0.0154], ["N", 0.8347, 0.9966, 0.0158], ["N", 0.6689, 0.1647, 0.0141], ["N", 0.8359, 0.4992, 0.0135], ["N", 0.9992, 0.8285, 0.0147], ["N", 0.0024, 0.3271, 0.0137], ["Ga", 0.1671, 0.6664, 0.0569], ["Ga", 0.3329, 0.9992, 0.0577], ["Ga", 0.1674, 0.1671, 0.058], ["Ga", 0.333, 0.4992, 0.0572], ["Ga", 0.5005, 0.8331, 0.0572], ["Ga", 0.5008, 0.3331, 0.0571], ["Ga", 0.6679, 0.6671, 0.0577], ["Ga", 0.8332, 0.9996, 0.0581], ["Ga", 0.6672, 0.1669, 0.0572], ["Ga", 0.8336, 0.5003, 0.0568], ["Ga", 0.9996, 0.8319, 0.0574], ["Ga", 0.0006, 0.3324, 0.057], ["N", 0.0, 0.5, 0.0713], ["N", 0.1667, 0.8333, 0.0713], ["N", 0.0, 0.0, 0.0713], ["N", 0.1667, 0.3333, 0.0713], ["N", 0.3333, 0.6667, 0.0713], ["N", 0.3333, 0.1667, 0.0713], ["N", 0.5, 0.5, 0.0713], ["N", 0.6667, 0.8333, 0.0713], ["N", 0.5, 0.0, 0.0713], ["N", 0.6667, 0.3333, 0.0713], ["N", 0.8333, 0.6667, 0.0713], ["N", 0.8333, 0.1667, 0.0713], ["Ga", 0.0, 0.5, 0.1143], ["Ga", 0.1667, 0.8333, 0.1143], ["Ga", 0.0, 0.0, 0.1143], ["Ga", 0.1667, 0.3333, 0.1143], ["Ga", 0.3333, 0.6667, 0.1143], ["Ga", 0.3333, 0.1667, 0.1143], ["Ga", 0.5, 0.5, 0.1143], ["Ga", 0.6667, 0.8333, 0.1143], ["Ga", 0.5, 0.0, 0.1143], ["Ga", 0.6667, 0.3333, 0.1143], ["Ga", 0.8333, 0.6667, 0.1143], ["Ga", 0.8333, 0.1667, 0.1143], ["N", 0.1667, 0.6667, 0.1284], ["N", 0.3333, 1.0, 0.1284], ["N", 0.1667, 0.1667, 0.1284], ["N", 0.3333, 0.5, 0.1284], ["N", 0.5, 0.8333, 0.1284], ["N", 0.5, 0.3333, 0.1284], ["N", 0.6667, 0.6667, 0.1284], ["N", 0.8333, 1.0, 0.1284], ["N", 0.6667, 0.1667, 0.1284], ["N", 0.8333, 0.5, 0.1284], ["N", 0.0, 0.8333, 0.1284], ["N", 1.0, 0.3333, 0.1284], ["Ga", 0.1667, 0.6667, 0.1715], ["Ga", 0.3333, 1.0, 0.1715], ["Ga", 0.1667, 0.1667, 0.1715], ["Ga", 0.3333, 0.5, 0.1715], ["Ga", 0.5, 0.8333, 0.1715], ["Ga", 0.5, 0.3333, 0.1715], ["Ga", 0.6667, 0.6667, 0.1715], ["Ga", 0.8333, 1.0, 0.1715], ["Ga", 0.6667, 0.1667, 0.1715], ["Ga", 0.8333, 0.5, 0.1715], ["Ga", 0.0, 0.8333, 0.1715], ["Ga", 1.0, 0.3333, 0.1715], ["N", 0.0, 0.5, 0.1856], ["N", 0.1667, 0.8333, 0.1856], ["N", 0.0, 0.0, 0.1856], ["N", 0.1667, 0.3333, 0.1856], ["N", 0.3333, 0.6667, 0.1856], ["N", 0.3333, 0.1667, 0.1856], ["N", 0.5, 0.5, 0.1856], ["N", 0.6667, 0.8333, 0.1856], ["N", 0.5, 0.0, 0.1856], ["N", 0.6667, 0.3333, 0.1856], ["N", 0.8333, 0.6667, 0.1856], ["N", 0.8333, 0.1667, 0.1856], ["Ga", 0.0, 0.5, 0.2287], ["Ga", 0.1667, 0.8333, 0.2287], ["Ga", 0.0, 0.0, 0.2287], ["Ga", 0.1667, 0.3333, 0.2287], ["Ga", 0.3333, 0.6667, 0.2287], ["Ga", 0.3333, 0.1667, 0.2287], ["Ga", 0.5, 0.5, 0.2287], ["Ga", 0.6667, 0.8333, 0.2287], ["Ga", 0.5, 0.0, 0.2287], ["Ga", 0.6667, 0.3333, 0.2287], ["Ga", 0.8333, 0.6667, 0.2287], ["Ga", 0.8333, 0.1667, 0.2287], ["N", 0.1667, 0.6667, 0.2427], ["N", 0.3333, 1.0, 0.2427], ["N", 0.1667, 0.1667, 0.2427], ["N", 0.3333, 0.5, 0.2427], ["N", 0.5, 0.8333, 0.2427], ["N", 0.5, 0.3333, 0.2427], ["N", 0.6667, 0.6667, 0.2427], ["N", 0.8333, 1.0, 0.2427], ["N", 0.6667, 0.1667, 0.2427], ["N", 0.8333, 0.5, 0.2427], ["N", 0.0, 0.8333, 0.2427], ["N", 1.0, 0.3333, 0.2427], ["H", 0.3333, 1.0, 0.2652], ["H", 0.1667, 0.1667, 0.2652], ["H", 0.3333, 0.5, 0.2652], ["H", 0.5, 0.8333, 0.2652], ["H", 0.6667, 0.6667, 0.2652], ["H", 0.6667, 0.1667, 0.2652], ["H", 0.8333, 0.5, 0.2652], ["H", 0.0, 0.8333, 0.2652], ["H", 1.0, 0.3333, 0.2652], ["Mg", 0.7281, 0.4467, 0.7856], ["O", 0.8588, 0.4133, 0.7612], ["O", 0.168, 0.3705, 0.6574], ["Be", 0.6549, 0.1802, 0.6681], ["O", 0.5274, 0.2348, 0.7724], ["O", 0.6627, 0.2087, 0.7038], ["O", 0.9119, 0.2068, 0.7637], ["Be", 0.0314, 0.2908, 0.7427], ["Mg", 0.4355, 0.1753, 0.7342], ["Mg", 0.0201, 0.2076, 0.6822], ["O", 0.9913, 0.514, 0.6612], ["Mg", 0.9392, 0.4706, 0.7223], ["O", 0.053, 0.2611, 0.9002], ["Mg", 0.1051, 0.0038, 0.7888], ["O", 0.4407, 0.4474, 0.6554], ["Be", 0.848, 0.9945, 0.9491], ["O", 0.3364, 0.1944, 0.8565], ["Mg", 0.6298, 0.1458, 0.7839], ["Be", 0.7278, 0.2919, 0.8347], ["O", 0.6895, 0.8535, 0.6592], ["Mg", 0.8951, 0.1269, 0.8029], ["Be", 0.8814, 0.9116, 0.8417], ["Mg", 0.6804, 0.1476, 0.9349], ["Be", 0.9682, 0.3218, 0.8882], ["Be", 0.9777, 0.7298, 0.8196], ["Mg", 0.3619, 0.551, 0.852], ["O", 0.0075, 0.0105, 0.9627], ["Mg", 0.8006, 0.1664, 0.726], ["O", 0.5281, 0.5233, 0.9616], ["O", 0.5586, 0.9289, 0.6941], ["O", 0.83, 0.6278, 0.6545], ["O", 0.6708, 0.385, 0.8251], ["O", 0.6752, 0.3272, 0.9582], ["Be", 0.0535, 0.9522, 0.8904], ["O", 0.6634, 0.8327, 0.773], ["Mg", 0.5097, 0.7275, 0.6878], ["Mg", 0.3581, 0.3438, 0.6915], ["O", 0.1455, 0.0784, 0.9141], ["Be", 0.8447, 0.6768, 0.6858], ["O", 0.0072, 0.4813, 0.96], ["Mg", 0.517, 0.3459, 0.943], ["Be", 0.3441, 0.0743, 0.8394], ["Mg", 0.0554, 0.6028, 0.7775], ["O", 0.3275, 0.1533, 0.9603], ["O", 0.1809, 0.3303, 0.7503], ["O", 0.8528, 0.3081, 0.9127], ["O", 0.4945, 0.0562, 0.657], ["Be", 0.9042, 0.3339, 0.7837], ["Be", 0.7024, 0.9926, 0.677], ["O", 0.1574, 0.6333, 0.9072], ["Mg", 0.0822, 0.9772, 0.6873], ["Mg", 0.705, 0.8676, 0.8959], ["Be", 0.5406, 0.7109, 0.7534], ["O", 0.6889, 0.2394, 0.8668], ["Mg", 0.0026, 0.8414, 0.9419], ["O", 0.981, 0.0305, 0.6577], ["O", 0.9526, 0.8555, 0.8184], ["O", 0.6941, 0.3442, 0.6586], ["Be", 0.276, 0.6397, 0.8905], ["O", 0.0542, 0.4329, 0.8002], ["Mg", 0.3441, 0.4831, 0.9379], ["Be", 0.0642, 0.4111, 0.8347], ["Mg", 0.0268, 0.6426, 0.8809], ["O", 0.2923, 0.6823, 0.8574], ["Mg", 0.4489, 0.8473, 0.837], ["Mg", 0.3382, 0.1988, 0.8985], ["Be", 0.3799, 0.2089, 0.7853], ["O", 0.3361, 0.5187, 0.6989], ["Mg", 0.1711, 0.6629, 0.9474], ["Be", 0.8386, 0.496, 0.666], ["Be", 0.0658, 0.8488, 0.7433], ["O", 0.4018, 0.0039, 0.7157], ["O", 0.7693, 0.1368, 0.6576], ["Mg", 0.5331, 0.0732, 0.8826], ["O", 0.9044, 0.6314, 0.7939], ["O", 0.1763, 0.1758, 0.7039], ["O", 0.5305, 0.9467, 0.7987], ["O", 0.3651, 0.6451, 0.6535], ["O", 0.3777, 0.5873, 0.8988], ["O", 0.7621, 0.7833, 0.8621], ["O", 0.0095, 0.0268, 0.867], ["Be", 0.1702, 0.8222, 0.6828], ["O", 0.8274, 0.5133, 0.8948], ["Be", 0.8045, 0.3664, 0.8833], ["O", 0.4053, 0.574, 0.7736], ["O", 0.1369, 0.5929, 0.7352], ["Mg", 0.5001, 0.3659, 0.8385], ["O", 0.9856, 0.3198, 0.7124], ["Mg", 0.7918, 0.6664, 0.8903], ["O", 0.9538, 0.8837, 0.7549], ["Be", 0.4055, 0.0721, 0.9458], ["O", 0.6417, 0.6676, 0.9134], ["O", 0.0743, 0.7086, 0.8405], ["Mg", 0.6367, 0.5375, 0.7276], ["Be", 0.5564, 0.0389, 0.7178], ["O", 0.1509, 0.8936, 0.6564], ["O", 0.5205, 0.35, 0.71], ["O", 0.0814, 0.1538, 0.8059], ["O", 0.8723, 0.9911, 0.9161], ["O", 0.9722, 0.4084, 0.8616], ["O", 0.6298, 0.0456, 0.7477], ["O", 0.153, 0.8207, 0.9602], ["O", 0.3982, 0.3584, 0.8003], ["Mg", 0.3245, 0.9142, 0.7919], ["O", 0.4897, 0.0033, 0.9603], ["Be", 0.6492, 0.3445, 0.6955], ["Mg", 0.799, 0.8746, 0.7304], ["O", 0.5919, 0.9573, 0.9069], ["Mg", 0.8469, 0.4668, 0.9363], ["Be", 0.0019, 0.1036, 0.8986], ["Mg", 0.2721, 0.5252, 0.7373], ["Be", 0.6689, 0.6691, 0.9477], ["Be", 0.5642, 0.9106, 0.7661], ["O", 0.3017, 0.0663, 0.8069], ["Mg", 0.9984, 0.2995, 0.9405], ["Be", 0.1592, 0.1357, 0.9475], ["O", 0.4272, 0.3899, 0.9118], ["Mg", 0.8201, 0.7488, 0.7843], ["O", 0.5308, 0.5353, 0.8606], ["O", 0.995, 0.8005, 0.8991], ["O", 0.6878, 0.8361, 0.9599], ["Mg", 0.1822, 0.5711, 0.6793], ["O", 0.2697, 0.1509, 0.757], ["Be", 0.332, 0.4954, 0.6632], ["Mg", 0.2031, 0.3499, 0.7949], ["O", 0.8277, 0.0246, 0.7015], ["O", 0.3458, 0.6636, 0.9591], ["Mg", 0.5094, 0.8397, 0.9424], ["Be", 0.1968, 0.6911, 0.834], ["O", 0.1639, 0.8343, 0.7658], ["O", 0.4695, 0.1437, 0.9165], ["O", 0.7998, 0.5235, 0.7029], ["O", 0.2718, 0.7166, 0.8033], ["O", 0.7921, 0.2388, 0.8095], ["Be", 0.4867, 0.4931, 0.7828], ["O", 0.1054, 0.8373, 0.7114], ["O", 0.1944, 0.3892, 0.8392], ["Be", 0.2003, 0.2086, 0.7378], ["O", 0.8685, 0.8175, 0.6946], ["Be", 0.4216, 0.937, 0.6835], ["O", 0.28, 0.7799, 0.6853], ["Be", 0.6216, 0.6863, 0.8482], ["Be", 0.841, 0.918, 0.6752], ["Mg", 0.1575, 0.1932, 0.8455], ["O", 0.8318, 0.1314, 0.9601], ["Be", 0.5001, 0.541, 0.8963], ["O", 0.7859, 0.9611, 0.8242], ["Be", 0.6512, 0.8639, 0.808], ["O", 0.6387, 0.5562, 0.7711], ["Mg", 0.2635, 0.8043, 0.7303], ["O", 0.1761, 0.3028, 0.958], ["O", 0.4012, 0.9834, 0.8511], ["Be", 0.3642, 0.6893, 0.7822], ["O", 0.5395, 0.7335, 0.8285], ["O", 0.6049, 0.6981, 0.7235], ["O", 0.8201, 0.6717, 0.9576], ["O", 0.4217, 0.7776, 0.7529]]}, "structure_after_r2scan": {"lattice_angstrom": [[9.567, 5.524, 0.0], [-9.567, 5.524, 0.0], [0.0, 0.0, 45.433]], "sites_fractional": [["Ga", 0.9994, 0.5025, 0.6201], ["Ga", 0.1604, 0.8406, 0.6186], ["Ga", 0.995, 0.0028, 0.6181], ["Ga", 0.1638, 0.3391, 0.6174], ["Ga", 0.3364, 0.67, 0.6158], ["Ga", 0.3328, 0.1674, 0.6111], ["Ga", 0.4915, 0.4959, 0.6172], ["Ga", 0.6658, 0.8363, 0.6184], ["Ga", 0.4969, 0.0076, 0.6182], ["Ga", 0.6683, 0.337, 0.617], ["Ga", 0.8303, 0.6661, 0.616], ["Ga", 0.8223, 0.1629, 0.6179], ["N", 0.1654, 0.6721, 0.6054], ["N", 0.3287, 0.9994, 0.6022], ["N", 0.1653, 0.1698, 0.6042], ["N", 0.3291, 0.4999, 0.6011], ["N", 0.5016, 0.8417, 0.6041], ["N", 0.5012, 0.334, 0.6029], ["N", 0.6601, 0.6654, 0.6043], ["N", 0.83, 0.0018, 0.6028], ["N", 0.6623, 0.17, 0.6024], ["N", 0.8347, 0.5007, 0.6027], ["N", 0.9938, 0.8365, 0.603], ["N", 0.9925, 0.3325, 0.6046], ["Ga", 0.1658, 0.6669, 0.5615], ["Ga", 0.3331, 0.9982, 0.5596], ["Ga", 0.1649, 0.1671, 0.5602], ["Ga", 0.3327, 0.4998, 0.5596], ["Ga", 0.501, 0.835, 0.5609], ["Ga", 0.5021, 0.3349, 0.5596], ["Ga", 0.6657, 0.667, 0.561], ["Ga", 0.8326, 0.0003, 0.5606], ["Ga", 0.6664, 0.167, 0.5603], ["Ga", 0.8343, 0.4998, 0.5604], ["Ga", 0.9993, 0.8338, 0.5605], ["Ga", 0.9982, 0.3334, 0.5613], ["N", 0.0, 0.5, 0.5463], ["N", 0.1667, 0.8333, 0.5463], ["N", 0.0, 0.0, 0.5463], ["N", 0.1667, 0.3333, 0.5463], ["N", 0.3333, 0.6667, 0.5463], ["N", 0.3333, 0.1667, 0.5463], ["N", 0.5, 0.5, 0.5463], ["N", 0.6667, 0.8333, 0.5463], ["N", 0.5, 0.0, 0.5463], ["N", 0.6667, 0.3333, 0.5463], ["N", 0.8333, 0.6667, 0.5463], ["N", 0.8333, 0.1667, 0.5463], ["Ga", 0.0, 0.5, 0.5032], ["Ga", 0.1667, 0.8333, 0.5032], ["Ga", 0.0, 0.0, 0.5032], ["Ga", 0.1667, 0.3333, 0.5032], ["Ga", 0.3333, 0.6667, 0.5032], ["Ga", 0.3333, 0.1667, 0.5032], ["Ga", 0.5, 0.5, 0.5032], ["Ga", 0.6667, 0.8333, 0.5032], ["Ga", 0.5, 0.0, 0.5032], ["Ga", 0.6667, 0.3333, 0.5032], ["Ga", 0.8333, 0.6667, 0.5032], ["Ga", 0.8333, 0.1667, 0.5032], ["N", 0.1667, 0.6667, 0.4891], ["N", 0.3333, 1.0, 0.4891], ["N", 0.1667, 0.1667, 0.4891], ["N", 0.3333, 0.5, 0.4891], ["N", 0.5, 0.8333, 0.4891], ["N", 0.5, 0.3333, 0.4891], ["N", 0.6667, 0.6667, 0.4891], ["N", 0.8333, 1.0, 0.4891], ["N", 0.6667, 0.1667, 0.4891], ["N", 0.8333, 0.5, 0.4891], ["N", 0.0, 0.8333, 0.4891], ["N", 1.0, 0.3333, 0.4891], ["Ga", 0.1667, 0.6667, 0.4461], ["Ga", 0.3333, 1.0, 0.4461], ["Ga", 0.1667, 0.1667, 0.4461], ["Ga", 0.3333, 0.5, 0.4461], ["Ga", 0.5, 0.8333, 0.4461], ["Ga", 0.5, 0.3333, 0.4461], ["Ga", 0.6667, 0.6667, 0.4461], ["Ga", 0.8333, 1.0, 0.4461], ["Ga", 0.6667, 0.1667, 0.4461], ["Ga", 0.8333, 0.5, 0.4461], ["Ga", 0.0, 0.8333, 0.4461], ["Ga", 1.0, 0.3333, 0.4461], ["N", 0.0, 0.5, 0.432], ["N", 0.1667, 0.8333, 0.432], ["N", 0.0, 0.0, 0.432], ["N", 0.1667, 0.3333, 0.432], ["N", 0.3333, 0.6667, 0.432], ["N", 0.3333, 0.1667, 0.432], ["N", 0.5, 0.5, 0.432], ["N", 0.6667, 0.8333, 0.432], ["N", 0.5, 0.0, 0.432], ["N", 0.6667, 0.3333, 0.432], ["N", 0.8333, 0.6667, 0.432], ["N", 0.8333, 0.1667, 0.432], ["Ga", 0.0, 0.5, 0.3889], ["Ga", 0.1667, 0.8333, 0.3889], ["Ga", 0.0, 0.0, 0.3889], ["Ga", 0.1667, 0.3333, 0.3889], ["Ga", 0.3333, 0.6667, 0.3889], ["Ga", 0.3333, 0.1667, 0.3889], ["Ga", 0.5, 0.5, 0.3889], ["Ga", 0.6667, 0.8333, 0.3889], ["Ga", 0.5, 0.0, 0.3889], ["Ga", 0.6667, 0.3333, 0.3889], ["Ga", 0.8333, 0.6667, 0.3889], ["Ga", 0.8333, 0.1667, 0.3889], ["N", 0.1667, 0.6667, 0.3748], ["N", 0.3333, 1.0, 0.3748], ["N", 0.1667, 0.1667, 0.3748], ["N", 0.3333, 0.5, 0.3748], ["N", 0.5, 0.8333, 0.3748], ["N", 0.5, 0.3333, 0.3748], ["N", 0.6667, 0.6667, 0.3748], ["N", 0.8333, 1.0, 0.3748], ["N", 0.6667, 0.1667, 0.3748], ["N", 0.8333, 0.5, 0.3748], ["N", 0.0, 0.8333, 0.3748], ["N", 1.0, 0.3333, 0.3748], ["H", 0.3333, 1.0, 0.3524], ["H", 0.1667, 0.1667, 0.3524], ["H", 0.3333, 0.5, 0.3524], ["H", 0.5, 0.8333, 0.3524], ["H", 0.6667, 0.6667, 0.3524], ["H", 0.6667, 0.1667, 0.3524], ["H", 0.8333, 0.5, 0.3524], ["H", 0.0, 0.8333, 0.3524], ["H", 1.0, 0.3333, 0.3524], ["Ga", 0.0023, 0.4951, 0.0005], ["Ga", 0.1668, 0.8319, 0.0002], ["Ga", 0.003, 0.9991, 0.003], ["Ga", 0.1707, 0.3271, 0.9992], ["Ga", 0.3385, 0.6645, 0.0002], ["Ga", 0.3349, 0.1635, 0.0014], ["Ga", 0.5066, 0.5032, 0.0015], ["Ga", 0.6723, 0.8329, 0.0009], ["Ga", 0.4999, 0.9998, 0.001], ["Ga", 0.6725, 0.3325, 0.9991], ["Ga", 0.834, 0.6662, 0.9986], ["Ga", 0.8341, 0.1602, 0.0005], ["N", 0.1702, 0.6643, 0.0138], ["N", 0.3335, 0.9971, 0.015], ["N", 0.1711, 0.1655, 0.0154], ["N", 0.3345, 0.4962, 0.0139], ["N", 0.5038, 0.8335, 0.0138], ["N", 0.5045, 0.3323, 0.0136], ["N", 0.6716, 0.668, 0.0153], ["N", 0.8355, 0.9978, 0.0157], ["N", 0.6696, 0.1657, 0.014], ["N", 0.8367, 0.5004, 0.0134], ["N", 0.9999, 0.8298, 0.0146], ["N", 0.0031, 0.328, 0.0137], ["Ga", 0.1672, 0.6665, 0.0568], ["Ga", 0.333, 0.9993, 0.0575], ["Ga", 0.1675, 0.1672, 0.0578], ["Ga", 0.333, 0.4992, 0.057], ["Ga", 0.5006, 0.8334, 0.057], ["Ga", 0.5009, 0.3332, 0.0569], ["Ga", 0.6681, 0.6673, 0.0575], ["Ga", 0.8332, 0.9997, 0.0579], ["Ga", 0.6672, 0.167, 0.057], ["Ga", 0.8336, 0.5006, 0.0566], ["Ga", 0.9995, 0.832, 0.0572], ["Ga", 0.0006, 0.3325, 0.0568], ["N", 0.0, 0.5, 0.0713], ["N", 0.1667, 0.8333, 0.0713], ["N", 0.0, 0.0, 0.0713], ["N", 0.1667, 0.3333, 0.0713], ["N", 0.3333, 0.6667, 0.0713], ["N", 0.3333, 0.1667, 0.0713], ["N", 0.5, 0.5, 0.0713], ["N", 0.6667, 0.8333, 0.0713], ["N", 0.5, 0.0, 0.0713], ["N", 0.6667, 0.3333, 0.0713], ["N", 0.8333, 0.6667, 0.0713], ["N", 0.8333, 0.1667, 0.0713], ["Ga", 0.0, 0.5, 0.1143], ["Ga", 0.1667, 0.8333, 0.1143], ["Ga", 0.0, 0.0, 0.1143], ["Ga", 0.1667, 0.3333, 0.1143], ["Ga", 0.3333, 0.6667, 0.1143], ["Ga", 0.3333, 0.1667, 0.1143], ["Ga", 0.5, 0.5, 0.1143], ["Ga", 0.6667, 0.8333, 0.1143], ["Ga", 0.5, 0.0, 0.1143], ["Ga", 0.6667, 0.3333, 0.1143], ["Ga", 0.8333, 0.6667, 0.1143], ["Ga", 0.8333, 0.1667, 0.1143], ["N", 0.1667, 0.6667, 0.1284], ["N", 0.3333, 1.0, 0.1284], ["N", 0.1667, 0.1667, 0.1284], ["N", 0.3333, 0.5, 0.1284], ["N", 0.5, 0.8333, 0.1284], ["N", 0.5, 0.3333, 0.1284], ["N", 0.6667, 0.6667, 0.1284], ["N", 0.8333, 1.0, 0.1284], ["N", 0.6667, 0.1667, 0.1284], ["N", 0.8333, 0.5, 0.1284], ["N", 0.0, 0.8333, 0.1284], ["N", 1.0, 0.3333, 0.1284], ["Ga", 0.1667, 0.6667, 0.1715], ["Ga", 0.3333, 1.0, 0.1715], ["Ga", 0.1667, 0.1667, 0.1715], ["Ga", 0.3333, 0.5, 0.1715], ["Ga", 0.5, 0.8333, 0.1715], ["Ga", 0.5, 0.3333, 0.1715], ["Ga", 0.6667, 0.6667, 0.1715], ["Ga", 0.8333, 1.0, 0.1715], ["Ga", 0.6667, 0.1667, 0.1715], ["Ga", 0.8333, 0.5, 0.1715], ["Ga", 0.0, 0.8333, 0.1715], ["Ga", 1.0, 0.3333, 0.1715], ["N", 0.0, 0.5, 0.1856], ["N", 0.1667, 0.8333, 0.1856], ["N", 0.0, 0.0, 0.1856], ["N", 0.1667, 0.3333, 0.1856], ["N", 0.3333, 0.6667, 0.1856], ["N", 0.3333, 0.1667, 0.1856], ["N", 0.5, 0.5, 0.1856], ["N", 0.6667, 0.8333, 0.1856], ["N", 0.5, 0.0, 0.1856], ["N", 0.6667, 0.3333, 0.1856], ["N", 0.8333, 0.6667, 0.1856], ["N", 0.8333, 0.1667, 0.1856], ["Ga", 0.0, 0.5, 0.2287], ["Ga", 0.1667, 0.8333, 0.2287], ["Ga", 0.0, 0.0, 0.2287], ["Ga", 0.1667, 0.3333, 0.2287], ["Ga", 0.3333, 0.6667, 0.2287], ["Ga", 0.3333, 0.1667, 0.2287], ["Ga", 0.5, 0.5, 0.2287], ["Ga", 0.6667, 0.8333, 0.2287], ["Ga", 0.5, 0.0, 0.2287], ["Ga", 0.6667, 0.3333, 0.2287], ["Ga", 0.8333, 0.6667, 0.2287], ["Ga", 0.8333, 0.1667, 0.2287], ["N", 0.1667, 0.6667, 0.2427], ["N", 0.3333, 1.0, 0.2427], ["N", 0.1667, 0.1667, 0.2427], ["N", 0.3333, 0.5, 0.2427], ["N", 0.5, 0.8333, 0.2427], ["N", 0.5, 0.3333, 0.2427], ["N", 0.6667, 0.6667, 0.2427], ["N", 0.8333, 1.0, 0.2427], ["N", 0.6667, 0.1667, 0.2427], ["N", 0.8333, 0.5, 0.2427], ["N", 0.0, 0.8333, 0.2427], ["N", 1.0, 0.3333, 0.2427], ["H", 0.3333, 1.0, 0.2652], ["H", 0.1667, 0.1667, 0.2652], ["H", 0.3333, 0.5, 0.2652], ["H", 0.5, 0.8333, 0.2652], ["H", 0.6667, 0.6667, 0.2652], ["H", 0.6667, 0.1667, 0.2652], ["H", 0.8333, 0.5, 0.2652], ["H", 0.0, 0.8333, 0.2652], ["H", 1.0, 0.3333, 0.2652], ["Mg", 0.7368, 0.4545, 0.7864], ["O", 0.8645, 0.4202, 0.7611], ["O", 0.1654, 0.3676, 0.6574], ["Be", 0.655, 0.1796, 0.668], ["O", 0.5166, 0.2194, 0.7726], ["O", 0.6646, 0.2083, 0.7035], ["O", 0.9122, 0.2097, 0.7638], ["Be", 0.0317, 0.2926, 0.7427], ["Mg", 0.4282, 0.1708, 0.7343], ["Mg", 0.0199, 0.2067, 0.6823], ["O", 0.9913, 0.5144, 0.6615], ["Mg", 0.9382, 0.468, 0.7217], ["O", 0.0557, 0.2636, 0.9002], ["Mg", 0.1009, 0.0063, 0.789], ["O", 0.4347, 0.4412, 0.6548], ["Be", 0.8472, 0.9954, 0.9489], ["O", 0.3368, 0.1954, 0.8564], ["Mg", 0.6303, 0.1439, 0.7838], ["Be", 0.727, 0.2921, 0.8346], ["O", 0.6893, 0.8521, 0.6591], ["Mg", 0.8939, 0.1295, 0.8032], ["Be", 0.8805, 0.9135, 0.8416], ["Mg", 0.6823, 0.1487, 0.9341], ["Be", 0.9728, 0.326, 0.8882], ["Be", 0.9805, 0.7348, 0.8195], ["Mg", 0.3641, 0.5537, 0.8518], ["O", 0.0074, 0.0113, 0.9625], ["Mg", 0.8009, 0.1642, 0.7262], ["O", 0.5296, 0.5253, 0.9615], ["O", 0.5582, 0.9288, 0.6937], ["O", 0.8288, 0.6262, 0.6546], ["O", 0.6683, 0.3832, 0.8247], ["O", 0.6774, 0.3295, 0.958], ["Be", 0.054, 0.9544, 0.8902], ["O", 0.6657, 0.8322, 0.7727], ["Mg", 0.5095, 0.7264, 0.6879], ["Mg", 0.3572, 0.3402, 0.6914], ["O", 0.1464, 0.0796, 0.914], ["Be", 0.8438, 0.6754, 0.6859], ["O", 0.0087, 0.4826, 0.96], ["Mg", 0.5185, 0.3473, 0.9428], ["Be", 0.3416, 0.0738, 0.8394], ["Mg", 0.0571, 0.6062, 0.7774], ["O", 0.3315, 0.1555, 0.9602], ["O", 0.1812, 0.331, 0.7502], ["O", 0.8559, 0.3103, 0.9126], ["O", 0.4936, 0.0581, 0.6566], ["Be", 0.9065, 0.3377, 0.7837], ["Be", 0.7022, 0.9916, 0.677], ["O", 0.1585, 0.6356, 0.9071], ["Mg", 0.0803, 0.9765, 0.6875], ["Mg", 0.7056, 0.8702, 0.8952], ["Be", 0.5423, 0.7089, 0.7534], ["O", 0.692, 0.2409, 0.8668], ["Mg", 0.0038, 0.843, 0.9415], ["O", 0.9795, 0.0293, 0.6576], ["O", 0.9528, 0.8587, 0.8185], ["O", 0.6948, 0.3435, 0.6584], ["Be", 0.2766, 0.6408, 0.8903], ["O", 0.0565, 0.4368, 0.8001], ["Mg", 0.3456, 0.4848, 0.9377], ["Be", 0.0664, 0.4141, 0.8346], ["Mg", 0.0299, 0.6471, 0.8805], ["O", 0.2924, 0.6831, 0.8573], ["Mg", 0.4485, 0.8473, 0.8367], ["Mg", 0.3392, 0.2003, 0.8983], ["Be", 0.3741, 0.2027, 0.7856], ["O", 0.3377, 0.5155, 0.6989], ["Mg", 0.1724, 0.6642, 0.9473], ["Be", 0.8382, 0.4949, 0.6661], ["Be", 0.0677, 0.8479, 0.7433], ["O", 0.4023, 0.0044, 0.7152], ["O", 0.7673, 0.1344, 0.6572], ["Mg", 0.5344, 0.0751, 0.882], ["O", 0.9075, 0.6371, 0.7938], ["O", 0.1752, 0.1745, 0.7039], ["O", 0.5347, 0.9438, 0.7984], ["O", 0.3634, 0.6428, 0.654], ["O", 0.3794, 0.59, 0.8988], ["O", 0.7625, 0.7848, 0.8621], ["O", 0.0093, 0.0291, 0.867], ["Be", 0.1712, 0.8248, 0.6823], ["O", 0.8297, 0.5153, 0.8944], ["Be", 0.8091, 0.3688, 0.8827], ["O", 0.4078, 0.5741, 0.7737], ["O", 0.1411, 0.5914, 0.7311], ["Mg", 0.4993, 0.3662, 0.8383], ["O", 0.9839, 0.3168, 0.7122], ["Mg", 0.7927, 0.6677, 0.8899], ["O", 0.9551, 0.883, 0.7547], ["Be", 0.4091, 0.0755, 0.9455], ["O", 0.6432, 0.6691, 0.9134], ["O", 0.0766, 0.7117, 0.84], ["Mg", 0.6359, 0.5339, 0.7278], ["Be", 0.5569, 0.0395, 0.7178], ["O", 0.1523, 0.8979, 0.656], ["O", 0.5192, 0.3466, 0.7101], ["O", 0.0796, 0.1565, 0.8061], ["O", 0.8719, 0.9943, 0.9159], ["O", 0.9739, 0.4105, 0.8616], ["O", 0.6302, 0.0442, 0.7474], ["O", 0.1516, 0.8201, 0.9603], ["O", 0.3967, 0.3553, 0.7999], ["Mg", 0.324, 0.9165, 0.7914], ["O", 0.4914, 0.0052, 0.9601], ["Be", 0.6486, 0.3425, 0.6958], ["Mg", 0.7987, 0.8722, 0.7304], ["O", 0.592, 0.9583, 0.9066], ["Mg", 0.8486, 0.4674, 0.9358], ["Be", 0.002, 0.1056, 0.8982], ["Mg", 0.2759, 0.5256, 0.7373], ["Be", 0.6704, 0.6703, 0.9475], ["Be", 0.5655, 0.9092, 0.7655], ["O", 0.2921, 0.0613, 0.8073], ["Mg", 0.9998, 0.3011, 0.9403], ["Be", 0.1569, 0.1369, 0.9471], ["O", 0.4284, 0.3913, 0.9118], ["Mg", 0.8194, 0.7517, 0.7846], ["O", 0.5322, 0.5365, 0.8606], ["O", 0.9955, 0.8027, 0.8989], ["O", 0.6889, 0.8386, 0.9597], ["Mg", 0.1813, 0.5728, 0.6821], ["O", 0.2627, 0.1464, 0.7571], ["Be", 0.3279, 0.4923, 0.6634], ["Mg", 0.2036, 0.3511, 0.7949], ["O", 0.8267, 0.0225, 0.7014], ["O", 0.3469, 0.6652, 0.9591], ["Mg", 0.5102, 0.8409, 0.9419], ["Be", 0.1979, 0.6919, 0.8336], ["O", 0.1657, 0.8282, 0.7648], ["O", 0.4716, 0.1459, 0.9161], ["O", 0.7978, 0.5208, 0.7027], ["O", 0.2753, 0.7194, 0.8031], ["O", 0.7924, 0.2418, 0.8092], ["Be", 0.487, 0.4912, 0.7829], ["O", 0.1054, 0.837, 0.7109], ["O", 0.1962, 0.3917, 0.8392], ["Be", 0.1976, 0.2077, 0.7378], ["O", 0.8677, 0.816, 0.6945], ["Be", 0.4228, 0.9393, 0.6831], ["O", 0.282, 0.7839, 0.684], ["Be", 0.6229, 0.6871, 0.848], ["Be", 0.8402, 0.9166, 0.6753], ["Mg", 0.1577, 0.1952, 0.8454], ["O", 0.8327, 0.1332, 0.96], ["Be", 0.5013, 0.5425, 0.8962], ["O", 0.7846, 0.963, 0.8242], ["Be", 0.6494, 0.8676, 0.8078], ["O", 0.6391, 0.5541, 0.7712], ["Mg", 0.2658, 0.8039, 0.7294], ["O", 0.1767, 0.3031, 0.9579], ["O", 0.4038, 0.9861, 0.8503], ["Be", 0.3681, 0.6914, 0.7823], ["O", 0.5397, 0.7336, 0.8284], ["O", 0.6046, 0.6951, 0.7233], ["O", 0.8212, 0.6742, 0.9575], ["O", 0.4231, 0.7759, 0.7524]]}, "definitions": "The barrier for holes is the channel's valence edge less the insulator's, and that for electrons is the insulator's conduction edge less the channel's. By our own rule, the glass's valence edge passes over one filled level for every 20 anions, which in oxides usually puts it 0.2 to 0.7 eV under the highest, and with nitrogen can put it further. Its conduction edge passes over up to as many empty levels that are spread over fewer than ten atoms.", "run_times": ["r²SCAN and HSE06 on the channel's crystal (4 atoms): 11 s on 16 vCPUs (Intel Xeon).", "melt, quench and vibrations of the glass with PET-MAD, 6 runs (140 atoms): 1,438 to 3,359 s each on 4 vCPUs (AMD EPYC, Intel Xeon).", "r²SCAN relaxation of the glass in the DFT code, 6 runs (140 atoms): 114 to 483 s each on 16 vCPUs (AMD EPYC, Intel Xeon).", "levels of the glass in the DFT code, once with HSE06 and twice with dielectric-dependent PBE0, 6 runs (140 atoms): 265 to 585 s each on 16 vCPUs (AMD EPYC, Intel Xeon).", "melt and quench of the insulator on the channel with PET-MAD, 10 runs (325 atoms): 763 to 2,789 s each on 16 vCPUs (AMD EPYC, Intel Xeon).", "r²SCAN relaxation of the stack in the DFT code, 10 runs (415 atoms): 359 to 838 s each on 16 vCPUs (AMD EPYC, Intel Xeon)."]}